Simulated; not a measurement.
{"material": "amorphous SiO₂/largely crystalline HfO₂ with an oxide layer of 50% In and 50% Li", "family": "dipole layers between amorphous silica and largely crystalline hafnia", "design": {"dopant": "Li", "codopant": "In", "share": 50}, "added_cations_1e14_per_cm2": {"In": 3.63, "Li": 3.63}, "method": "Learned potentials made this structure. NEP89 quenched the two films, and PET-MAD relaxed them, and then, with every mass set to 25 u, melted the middle of the stack at 5000 K, held it at 3200 K for 4.5 ps, cooled it to 1400 K in 9 ps and then to 100 K, and relaxed it. r²SCAN at 500 eV (PAW, Γ point, dipole correction) then relaxed it for up to 12 steps, towards 0.12 eV/Å. Atoms tagged 0 stayed where the potentials put them, and those tagged 2 moved as one body. The undoped stacks' and crystalline oxides' values were calculated beforehand in the DFT code, with the same PAW files. A threshold shift is the vacuum step of a blank, which is the same stack with a layer of HfO₂, less this stack's.", "check_against_measurements": "This method missed its check: for six elements, differences between mean shifts were 0.32 V off, where 0.25 was allowed and predicting no change gives 0.44. That supports a large change's direction, and not its size. The other quantities are unchecked. No measured shift was compared for In. No measured shift was compared for Li.", "limits": "There is no silicon channel, gate metal or fixed charge, and the layer was put at the interface by hand. The potentials have no explicit long-range electrostatics. PET-MAD's energies favour large dipoles more than r²SCAN's do, so it probably exaggerates differences between layers. The slab's free faces can set its gap. The melt's height is fixed by an assumed volume for each oxide, which the added thickness mostly repeats.", "note": "This is one small glass. Its step scatters from glass to glass by 0.6 to 1.2 V, depending on the layer, so only the mean of many is a prediction. A state's shares are as the DFT code divides it among the atoms, and another division would give other shares.", "zero_of_the_shifts": "The blank only adds HfO₂ to HfO₂, which should shift nothing, yet its vacuum step lies 0.26 ± 0.05 V from that of the stack with no layer, for an unknown cause. So the zero of these shifts is unsure by about that much, and those from the blank were mostly more negative than the measured ones.", "threshold_shift_of_all_cells_V": {"mean": -0.662, "standard_error": 0.074, "cells": 127, "mean_from_the_stack_with_no_layer": -0.394}, "r2SCAN": {"vacuum_step_hafnia_less_silica_eV": -1.007, "slab_gap_eV": 3.248, "highest_filled_state_shares": {"O": 0.94, "Si": 0.03, "Hf": 0.0, "Li": 0.02, "In": 0.01}, "lowest_empty_state_shares": {"O": 0.52, "Si": 0.03, "Hf": 0.06, "Li": 0.02, "In": 0.37}, "threshold_shift_V": -0.62, "largest_force_left_eV_per_angstrom": 0.1, "dopants": {"In": {"effective_coordination_number": 3.95, "oxygen_bond_angstrom": 2.088, "share_of_its_oxygens_on_Si": 0.42, "share_of_its_oxygens_on_Hf": 0.58}, "Li": {"effective_coordination_number": 3.2, "oxygen_bond_angstrom": 1.964, "share_of_its_oxygens_on_Si": 0.43, "share_of_its_oxygens_on_Hf": 0.64}}, "Si_O_Si_bridges": 41, "oxygens_on_one_Si": 14, "O_O_bonds": 0}, "structure_from_the_learned_potentials": {"cell_angstrom": [10.5, 10.5, 28.0], "elements": "O O O Si O Si Si Si O O O O O O Si O Si Si O O O O O O Si O Si O O Si Si Si O Si O O O Si Si O O O O O O O O Si O O O Si O Si O O O O O O Si O Si O Si O Si O Si O Si O O O O O O O Hf O O O O O O Hf Hf Hf O Hf O Hf O O Hf O O O O O O O O O O Hf O O Hf O O O O Hf O Hf Hf O O O O Hf O Hf O O Hf O O O Hf Hf O O Hf Hf Hf Hf O Hf Hf O O Hf Li O O In O O In In O Li Li Li O In O O", "tags": "1010001111111110011110001100010101011111001110111010111000000010011100001121121121221222111112221212112112221122111122222121122111112122222122211111111111111111", "positions_angstrom": [[5.82, 7.825, 11.324], [4.009, 0.845, 5.678], [1.01, 3.431, 12.63], [4.506, 9.771, 5.793], [3.148, 3.468, 6.145], [2.521, 4.906, 6.742], [3.381, 5.023, 9.701], [8.96, 2.988, 9.199], [7.386, 9.963, 11.809], [2.29, 10.465, 12.73], [9.256, 2.314, 13.094], [9.077, 8.066, 12.437], [2.335, 5.994, 10.427], [9.16, 4.628, 11.811], [5.79, 2.484, 15.482], [4.399, 2.02, 8.038], [7.486, 9.611, 5.984], [3.992, 2.029, 9.668], [4.802, 1.171, 15.332], [5.274, 2.096, 10.613], [10.042, 10.434, 11.601], [7.993, 0.663, 5.843], [10.472, 0.589, 6.228], [8.596, 8.468, 5.57], [5.97, 9.455, 11.254], [7.353, 5.962, 10.337], [9.773, 7.464, 6.126], [3.448, 8.718, 5.082], [9.188, 4.302, 8.255], [1.953, 2.987, 13.917], [3.411, 1.947, 6.74], [7.643, 4.598, 11.162], [0.634, 7.739, 5.236], [10.024, 3.267, 12.001], [2.069, 1.305, 7.399], [3.035, 0.767, 10.228], [3.03, 0.779, 19.109], [8.891, 9.348, 11.476], [1.863, 7.424, 11.081], [7.665, 3.352, 10.085], [2.666, 6.396, 6.034], [0.243, 10.16, 8.623], [8.818, 8.851, 9.88], [3.15, 3.433, 10.015], [2.951, 8.645, 10.864], [9.349, 5.873, 6.053], [5.791, 9.867, 9.689], [3.21, 10.139, 11.454], [0.662, 7.872, 10.092], [8.902, 1.745, 8.121], [3.424, 2.491, 13.33], [9.834, 4.478, 6.767], [4.834, 5.468, 10.288], [8.66, 2.403, 14.627], [10.097, 2.654, 10.414], [1.863, 9.152, 6.922], [10.144, 7.732, 7.703], [6.03, 9.548, 5.211], [9.42, 3.087, 5.962], [0.948, 4.583, 6.916], [9.185, 1.55, 6.521], [3.348, 5.159, 8.099], [5.914, 6.687, 10.168], [7.209, 9.273, 7.547], [2.166, 7.961, 5.808], [7.006, 2.314, 14.435], [10.195, 8.618, 9.068], [6.592, 4.377, 12.356], [1.078, 0.036, 7.283], [4.611, 9.432, 7.391], [5.838, 8.989, 8.345], [5.655, 7.423, 8.734], [8.356, 4.066, 18.496], [2.113, 4.13, 15.041], [1.657, 4.338, 22.866], [9.092, 3.759, 15.396], [8.224, 7.775, 18.95], [4.096, 0.829, 22.916], [9.778, 4.443, 17.164], [6.136, 2.282, 17.059], [1.692, 2.591, 20.909], [1.519, 7.175, 12.609], [1.656, 0.838, 22.862], [6.909, 7.832, 22.867], [0.494, 0.818, 19.196], [5.534, 4.332, 21.393], [0.286, 4.335, 21.39], [8.202, 6.081, 22.49], [0.697, 4.304, 19.201], [7.019, 2.63, 18.882], [5.79, 7.805, 19.307], [1.725, 6.216, 18.837], [3.391, 8.878, 14.666], [4.099, 4.331, 22.917], [5.534, 0.83, 21.394], [9.347, 0.834, 22.918], [3.248, 5.174, 18.253], [1.694, 9.583, 20.908], [0.532, 6.073, 17.233], [9.35, 4.333, 22.916], [0.426, 9.538, 17.276], [0.412, 7.883, 19.235], [9.665, 2.586, 21.1], [6.66, 8.359, 14.841], [8.374, 9.428, 17.093], [8.2, 9.581, 22.492], [9.67, 9.586, 21.103], [4.417, 2.581, 21.103], [6.994, 9.454, 18.737], [2.84, 10.446, 16.72], [6.944, 6.083, 20.907], [9.668, 6.083, 21.097], [8.475, 6.142, 17.05], [3.597, 4.649, 16.355], [5.574, 6.271, 17.17], [9.679, 7.806, 17.489], [8.199, 2.583, 22.493], [4.419, 9.58, 21.1], [6.945, 9.577, 20.909], [6.909, 4.335, 22.863], [1.658, 7.832, 22.86], [3.067, 0.334, 14.677], [1.695, 6.08, 20.904], [9.71, 0.651, 17.373], [5.582, 9.659, 17.219], [4.419, 6.081, 21.1], [0.283, 0.836, 21.393], [5.731, 0.857, 19.258], [2.896, 7.9, 18.538], [5.906, 4.336, 19.277], [1.891, 9.604, 18.686], [1.703, 2.483, 18.741], [9.35, 7.831, 22.913], [8.224, 0.937, 18.671], [0.286, 7.832, 21.388], [5.537, 7.83, 21.393], [2.95, 6.08, 22.489], [2.949, 2.582, 22.492], [4.099, 7.83, 22.917], [7.002, 6.08, 18.587], [2.95, 9.579, 22.491], [6.942, 2.581, 20.91], [6.906, 0.832, 22.863], [4.39, 0.917, 17.613], [7.037, 9.953, 15.812], [3.252, 2.713, 17.381], [9.004, 1.09, 15.507], [5.075, 3.107, 12.341], [4.746, 10.166, 12.054], [5.08, 3.883, 15.232], [1.758, 7.47, 14.59], [8.483, 7.783, 14.305], [3.259, 6.495, 15.648], [0.383, 0.809, 10.236], [4.376, 6.789, 18.61], [0.469, 0.502, 13.061], [1.427, 1.579, 14.574], [4.929, 7.891, 15.911], [10.267, 7.732, 15.312], [0.194, 2.533, 17.329]]}, "structure_after_r2SCAN": {"cell_angstrom": [10.5, 10.5, 28.0], "elements": "O O O Si O Si Si Si O O O O O O Si O Si Si O O O O O O Si O Si O O Si Si Si O Si O O O Si Si O O O O O O O O Si O O O Si O Si O O O O O O Si O Si O Si O Si O Si O Si O O O O O O O Hf O O O O O O Hf Hf Hf O Hf O Hf O O Hf O O O O O O O O O O Hf O O Hf O O O O Hf O Hf Hf O O O O Hf O Hf O O Hf O O O Hf Hf O O Hf Hf Hf Hf O Hf Hf O O Hf Li O O In O O In In O Li Li Li O In O O", "tags": "1010001111111110011110001100010101011111001110111010111000000010011100001121121121221222111112221212112112221122111122222121122111112122222122211111111111111111", "positions_angstrom": [[5.795, 7.752, 11.318], [4.009, 0.845, 5.678], [1.272, 3.686, 12.354], [4.506, 9.771, 5.793], [3.148, 3.468, 6.145], [2.521, 4.906, 6.742], [3.405, 4.994, 9.686], [9.035, 2.98, 9.166], [7.366, 9.853, 11.852], [2.21, 10.531, 12.447], [9.544, 2.45, 12.666], [8.856, 7.712, 12.259], [2.363, 5.986, 10.354], [9.47, 4.834, 11.486], [6.038, 2.59, 14.93], [4.399, 2.02, 8.038], [7.486, 9.611, 5.984], [4.067, 2.056, 9.658], [5.071, 1.276, 14.842], [5.364, 2.194, 10.574], [9.988, 10.195, 11.727], [7.993, 0.663, 5.843], [10.472, 0.589, 6.228], [8.596, 8.468, 5.57], [5.955, 9.388, 11.275], [7.423, 5.994, 10.098], [9.773, 7.464, 6.126], [3.448, 8.718, 5.082], [9.188, 4.302, 8.255], [2.208, 3.162, 13.609], [3.411, 1.947, 6.74], [7.894, 4.756, 11.028], [0.634, 7.739, 5.236], [10.333, 3.474, 11.686], [2.069, 1.305, 7.399], [3.162, 0.742, 10.074], [3.341, 1.026, 18.606], [8.829, 9.137, 11.506], [1.894, 7.424, 10.96], [7.819, 3.355, 10.148], [2.666, 6.396, 6.034], [0.243, 10.16, 8.623], [8.789, 8.826, 9.852], [3.165, 3.421, 9.989], [2.989, 8.627, 10.688], [9.349, 5.873, 6.053], [5.803, 9.831, 9.712], [3.216, 10.124, 11.269], [0.667, 7.861, 10.021], [8.902, 1.745, 8.121], [3.6, 2.574, 12.949], [9.834, 4.478, 6.767], [4.881, 5.403, 10.302], [8.901, 2.544, 14.151], [10.327, 2.701, 10.196], [1.863, 9.152, 6.922], [10.144, 7.732, 7.703], [6.03, 9.548, 5.211], [9.42, 3.087, 5.962], [0.948, 4.583, 6.916], [9.185, 1.55, 6.521], [3.348, 5.159, 8.099], [5.949, 6.658, 10.131], [7.209, 9.273, 7.547], [2.166, 7.961, 5.808], [7.279, 2.36, 13.94], [10.17, 8.624, 9.053], [6.907, 4.65, 12.285], [1.078, 0.036, 7.283], [4.611, 9.432, 7.391], [5.838, 8.989, 8.345], [5.655, 7.423, 8.734], [8.573, 4.429, 17.89], [2.443, 4.329, 14.686], [1.932, 4.568, 22.258], [9.274, 3.922, 14.906], [8.453, 7.895, 18.308], [4.371, 1.059, 22.308], [10.073, 4.636, 16.62], [6.391, 2.539, 16.507], [1.967, 2.822, 20.302], [1.561, 7.173, 12.473], [1.931, 1.068, 22.255], [7.184, 8.063, 22.259], [0.824, 1.058, 18.589], [5.809, 4.562, 20.785], [0.561, 4.565, 20.783], [8.477, 6.311, 21.883], [0.873, 4.548, 18.598], [7.322, 2.869, 18.295], [6.033, 7.979, 18.673], [1.949, 6.44, 18.228], [3.465, 9.032, 14.327], [4.374, 4.561, 22.309], [5.808, 1.06, 20.786], [9.622, 1.064, 22.311], [3.419, 5.229, 17.843], [1.969, 9.813, 20.301], [0.722, 6.315, 16.637], [9.625, 4.563, 22.309], [0.706, 9.755, 16.7], [0.684, 8.12, 18.643], [9.94, 2.816, 20.493], [6.746, 8.357, 14.531], [8.62, 9.731, 16.631], [8.475, 9.811, 21.884], [9.945, 9.816, 20.495], [4.692, 2.811, 20.496], [7.218, 9.636, 18.163], [3.085, 10.67, 16.277], [7.219, 6.314, 20.3], [9.943, 6.314, 20.49], [8.628, 6.404, 16.218], [4.015, 4.87, 15.938], [5.683, 6.254, 16.617], [9.929, 8.095, 16.908], [8.474, 2.813, 21.886], [4.694, 9.81, 20.493], [7.22, 9.808, 20.302], [7.184, 4.565, 22.256], [1.933, 8.062, 22.252], [3.272, 0.504, 14.191], [1.97, 6.31, 20.297], [10.032, 0.897, 16.834], [5.796, 9.854, 16.717], [4.694, 6.311, 20.493], [0.558, 1.067, 20.786], [6.067, 1.083, 18.673], [3.181, 8.08, 17.932], [6.149, 4.556, 18.691], [2.205, 9.838, 18.097], [2.032, 2.751, 18.162], [9.625, 8.061, 22.305], [8.587, 1.319, 18.109], [0.561, 8.062, 20.781], [5.812, 8.06, 20.786], [3.225, 6.31, 21.881], [3.224, 2.813, 21.884], [4.374, 8.06, 22.309], [7.233, 6.24, 17.941], [3.225, 9.81, 21.883], [7.217, 2.812, 20.303], [7.181, 1.062, 22.256], [4.678, 1.138, 17.098], [7.289, 10.01, 15.182], [3.604, 2.919, 16.836], [9.36, 1.238, 14.962], [5.281, 3.474, 12.146], [4.701, 10.131, 12.019], [5.317, 3.971, 14.564], [1.839, 7.657, 14.378], [8.446, 7.318, 14.187], [3.382, 6.668, 15.362], [0.208, 0.69, 10.354], [4.597, 6.824, 18.245], [0.35, 0.533, 13.112], [1.656, 1.774, 14.286], [4.994, 8.095, 15.551], [10.339, 8.035, 14.856], [0.501, 2.793, 16.761]]}, "run_times": ["melt and quench of 2 cells with the learned potential PET-MAD, 64 runs (160 atoms): 4,083 to 8,524 s each on 4 vCPUs (AMD EPYC).", "r²SCAN relaxation, 127 runs (160 atoms): 105 to 904 s each on 16 vCPUs (AMD EPYC, Intel Xeon).", "HSE06 single point, 4 runs (160 atoms): 442 to 1,433 s each on 16 vCPUs (AMD EPYC, Intel Xeon)."]}